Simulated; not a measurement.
{"formula": "Ba2Rh3Bi5", "space_group": "Ibam", "property": "orbital make-up of the electronic states", "method": {"name": "r²SCAN+rVV10, with Löwdin's projections of the states", "program": "our DFT code", "known_error": "In our tests on 61 crystals, our DFT code and VASP agreed within 0.05 eV on a centre and 1 point on a share nine times in ten, but another choice of orbitals often changes a share by 10 to 60% of itself, and typically moves a centre by 0.1 eV, or by 0.3 for an early metal's d and 0.7 for a metal's p."}, "notes": ["Our DFT code projects the states on free atoms' orbitals, made orthogonal by Löwdin's method, and our own script averages over energy, so counts and shares are approximate.", "A shell's centre is the mean energy of the middle 80% of its filled states, over all its element's atoms, and its marks are the means around their 10% and 90% points. Its count includes its share of the bonds, so a formally empty shell has one too.", "Energies are from the Fermi level, and states are counted down to −12 eV, or −17 for Ba 5p, Bi 6s and Bi 6p. A shell may have gaps between its marks, so its centre is a mean and needn't be a level. Weight in a distant band can pull a mark far out, and the centre too.", "Densities of states are of both spins, and are converged to about 5%, except beside narrow peaks and in dips. Those at the Fermi level are averaged over about 0.1 eV, so beside a steep edge they take in its tail.", "The rest of the states lies in shells that aren't named, such as most elements' outer s, or in no orbital, as between the atoms. Most metals' empty p shells aren't projected on, so their neighbours' counts and shares take in part of that weight.", "The empty d shell of Ba is projected on for the shares, and not for the counts.", "The d shell of Ba is wide enough to take in part of the neighbours' states, so its weight at the Fermi level can be too high.", "These states are calculated without spin–orbit coupling, which would split Ba 5p and Bi 6p."], "structure": {"cell": {"a": 11.125, "b": 13.694, "c": 7.011}, "sites": [["Ba", "8j", 0.2414, 0.3587, 0], ["Rh", "4a", 0, 0, 0.25], ["Rh", "8j", 0.1094, 0.6311, 0], ["Bi", "4b", 0.5, 0, 0.25], ["Bi", "8g", 0, 0.2448, 0.25], ["Bi", "8j", 0.154, 0.0891, 0]], "relaxed_in": "r²SCAN+rVV10", "starting_structure": "a calculated one from the Alexandria database"}, "values": {"filled_shells": {"Ba 5p": {"electrons_per_atom": 6.0, "centre_eV": -13.91, "lower_mark_eV": -14.2, "upper_mark_eV": -12.9}, "Rh 4d": {"electrons_per_atom": 8.6, "centre_eV": -2.21, "lower_mark_eV": -3.8, "upper_mark_eV": -0.9}, "Bi 6s": {"electrons_per_atom": 1.8, "centre_eV": -11.24, "lower_mark_eV": -12.8, "upper_mark_eV": -7.3}, "Bi 6p": {"electrons_per_atom": 3.5, "centre_eV": -3.18, "lower_mark_eV": -5.9, "upper_mark_eV": -0.8}}, "states_at_the_fermi_level_per_eV_per_atom": 0.42, "mean_states_per_eV_per_atom_in_ranges_from_the_fermi_level": {"−1.5 to 0 eV": 0.71, "−0.3 to 0 eV": 0.44, "0 to 0.3 eV": 0.49, "0 to 1.5 eV": 0.49}, "shares_at_the_fermi_level_percent": {"Rh 4d": 40, "Bi 6p": 38, "Ba 5d": 10, "Bi 6s": 5, "the rest": 6}, "states_at_the_fermi_level_per_eV_per_atom_of_its_element": {"Ba 5d": 0.22, "Rh 4d": 0.57, "Bi 6s": 0.042, "Bi 6p": 0.32}}, "ground_state": {"method": "r²SCAN+rVV10", "program": "our DFT code", "energy_above_hull_meV_per_atom": 57, "magnetic_order": "none"}, "notes_on_the_results": {"notes": ["Within 1.5 eV of the Fermi level the density of states, per eV and atom and averaged over about 0.1 eV, is highest (1.09) at −1.40 eV. Within 1.5 eV of the Fermi level it is lowest (0.38) at +1.45 eV."]}, "run_times": {"this_property": ["Our DFT code, r²SCAN+rVV10 single point with density of states, 2 runs (20 atoms, 6×6×6 k-mesh, 11×11×11 k-mesh for the density of states): 3.9 to 4.2 min each on 16 vCPUs (Intel Xeon).", "Of these, the runs added for the analysis of the shells (methods run: r²SCAN+rVV10) used 62 vCPU-minutes.", "Of these, the runs added for the analysis of the Fermi level (methods run: r²SCAN+rVV10) used 67 vCPU-minutes.", "A calculation may also rest on runs that weren't added for it."]}}